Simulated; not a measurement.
{"step": "Sc(CH3)Cl2* + H* → ScCl2* + CH4*", "face": "Al₃Sc(111)", "about": "Part of a network of reactions for the thermal atomic layer deposition of Al3Sc on itself. The slab was cut from the crystal at rev-vdW-DF2's lattice (a = 4.094 Å), and is 7.3 Å thick, with its lowest 50% of atoms held and Al and Sc outermost. In rev-vdW-DF2 it had the lowest surface energy of 9 endings of 5 low-index faces that aren't polar, each in its smallest cell, at chemical potentials midway between those of the film's equilibria with its two neighbouring solids. In rev-vdW-DF2's tests of this slab with Cl, CO and an adatom, a finer k-mesh than the energies' moved an energy of adsorption by up to 0.03 eV (2.3%), a wider cell (where the site was the same) by 0.04 eV (2.8%), and more held layers by 0.11 eV (7.6%), where the percentages are of those energies' mean size.", "method": "Plane-wave PAW DFT in our DFT code. rev-vdW-DF2 made the structures and vibrations, from starts that learned potentials proposed, and r²SCAN+rVV10, optB88-vdW and RPBE are single points on those structures. optB88-vdW is close kin to rev-vdW-DF2, so their agreement shows little, and RPBE has no dispersion, so it binds large fragments too weakly. A star marks what is adsorbed. Each fragment is alone in its cell on a clean face, where a film that grows is crowded and rough. Energies are electronic, with no zero-point energy unless they say so. The slab is Al48Sc16, with its lowest 32 atoms held, in a cell of 1.16 nm² by 25 Å, with a dipole correction. Its k-mesh is 2×2 shifted for structures and 3×3 shifted for energies, which are extrapolated from a Gaussian smearing of 0.2 eV. Each energy had a search for lower electronic states. rev-vdW-DF2's also tested for a magnet, and the other methods have spin only where it found one. Wavenumbers are with the slab held still, so by the reduced mass the stretch of a bond to one of its atoms is too low, by up to about half where that atom is much the lighter. Reactants and products are each at their lowest found, and apart, from runs that aren't among those timed here. Atoms count as bonded within 1.22 times the sum of their covalent radii plus 0.1 Å, and hollows of different stacking aren't told apart.", "search": "The learned potential PET-MAD began 18 scans and 40 guesses with the bonds half made, and refined the lowest, which it also tried at 24 other places. Another learned potential climbed from 32 copies of the lowest tops. DFT tried 3 of the lowest paths, and a lower one may exist. Moves between sites and conformers are taken to be faster than the step. One calculator jumped between all these structures, which is the likely cause of any warning on its trajectory's energy.", "known_errors": ["Against 15 barriers of small molecules on Ru, Rh, Ir and NiAl, derived from measurements (three are those of functionals that match molecular beams, one of them RPBE), the mean absolute error was 0.41 eV (46% of the mean size) in rev-vdW-DF2, 0.50 (55%) in r²SCAN+rVV10, 0.35 (39%) in optB88-vdW and 0.16 (18%) in RPBE. On average rev-vdW-DF2 put the 7 from the gas 0.56 eV (77%) too low, the 5 splittings on the surface 0.29 eV (31%) too low and the 3 recombinations 0.28 eV (22%) too high. In rev-vdW-DF2, 29 differences between them of over 0.2 eV (0.87 on average) were 58% off, and 86% had the right sign. So rev-vdW-DF2 missed our pass mark (0.2 eV and 25%, with differences under 50% off and 85% right in sign). RPBE met it. Trends between faces are barely tested. No measured case had a halogen, a precursor or a large ligand, or was on Mo or a silicide.", "In all 26 whole reactions that were checked against tabulated enthalpies (of metal halides, carbonyls and RuO₄), all four methods put the way from the gaseous precursor to the film too far uphill, by a mean 1.6 to 1.9 eV a molecule (47% to 57% of the mean size). Their spread doesn't show this error, and how it's shared among the steps is unknown.", "A random 162 steps were searched again on PET-MAD alone, about three times as hard and from another seed. In rev-vdW-DF2 its top was over 0.1 eV lower (about 14% of a typical barrier) in 24, and that much higher in 11. Only 10 of the lower ones were converged saddles that lead to the products, and those were at most 0.5 eV lower.", "As a test of the program alone, VASP made r²SCAN+rVV10 single points on the same structures for 1099 steps of smaller fragments without spin. Its barriers differed from our DFT code's by a mean 0.004 eV (0.6% of their mean size), and by at most 0.03."], "outcome": "The top is a saddle that was converged on DFT's forces, with a negative curvature along its mode. DFT relaxations from its two sides gave the structures before and after it. Those could stop at 0.05 eV/Å, so either may be a shelf and no true minimum. It's the highest point of a path of several stages, not all of which DFT followed.", "top_above_the_reactants_eV": {"rev-vdW-DF2": 0.78, "r²SCAN+rVV10": 0.82, "optB88-vdW": 0.83, "RPBE": 0.72, "range": "0.11 eV, 14% of their mean size (0.05 eV without RPBE)"}, "reaction_energy_eV": {"rev-vdW-DF2": 0.03, "r²SCAN+rVV10": 0.07, "optB88-vdW": 0.07, "RPBE": -0.25, "range": "0.32 eV, 305% of their mean size (0.04 eV without RPBE)", "signs": "differ, but only by RPBE's"}, "rates": {"about": "By transition-state theory, at kT/h over the highest in free energy of the top and the two sides, with no tunnelling, diffusion or count of equivalent paths. Where two fragments meet, a constant is per site, and is to be multiplied by both coverages. The adsorbate's atoms vibrate harmonically on a rigid slab, with imaginary modes and those under 50 cm⁻¹ raised to that, which understates the entropy of what is loosely bound.", "°C": [200, 300, 400], "forward": {"rev-vdW-DF2_zero_point_change_to_the_top_eV": -0.01, "rev-vdW-DF2_prefactor_over_the_top_at_300_°C_per_s": "1.7e+13", "log10_rate_constant_per_s": {"rev-vdW-DF2": [5.0, 6.5, 7.5], "r²SCAN+rVV10": [4.5, 6.1, 7.2], "optB88-vdW": [4.5, 6.0, 7.1], "RPBE": [5.7, 7.1, 8.0], "range": [1.2, 1.1, 0.9], "range_without_RPBE": [0.5, 0.5, 0.4]}}, "backward": {"rev-vdW-DF2_zero_point_change_to_the_top_eV": -0.17, "rev-vdW-DF2_prefactor_over_the_top_at_300_°C_per_s": "1.3e+11", "log10_rate_constant_per_s": {"rev-vdW-DF2": [4.9, 6.0, 6.8], "r²SCAN+rVV10": [4.9, 6.0, 6.7], "optB88-vdW": [4.8, 5.9, 6.7], "RPBE": [2.6, 4.1, 5.1], "range": [2.3, 1.9, 1.7], "range_without_RPBE": [0.1, 0.1, 0.1]}}}, "in_rev-vdW-DF2": {"apart": {"Sc(CH3)Cl2*": "Sc to 3 Al and 1 Sc; C to 1 Sc; Cl to 1 Sc (×2)", "H*": "H to 2 Al and 1 Sc", "ScCl2*": "Sc to 3 Al and 2 Sc; Cl to 1 Sc (×2)", "CH4*": "no bond to the slab"}, "along_the_path": {"before": {"eV_against_the_top_on_the_structures_mesh": -0.28, "parting_Sc1–C2_Å": 2.21, "forming_C2–H8_Å": 2.42, "bonded": "Sc to 3 Al; Cl to 1 Sc (×2); H to 1 Al and 1 Sc"}, "top": {"eV_against_the_top_on_the_structures_mesh": 0.0, "parting_Sc1–C2_Å": 2.29, "forming_C2–H8_Å": 1.65, "bonded": "Sc to 3 Al and 1 Sc; Cl to 1 Sc (×2); H to 1 Al and 1 Sc"}, "after": {"eV_against_the_top_on_the_structures_mesh": -0.89, "parting_Sc1–C2_Å": 2.65, "forming_C2–H8_Å": 1.11, "bonded": "Sc to 3 Al and 2 Sc; Cl to 1 Sc (×2)"}}, "at_the_top": {"bonds_to_the_slab_Å": {"Sc1–Al(s)": [2.85, 2.86, 2.91], "Sc1–Sc(s)": [3.7], "Cl6–Sc(s)": [2.61], "Cl7–Sc(s)": [2.61], "H8–Al(s)": [1.96], "H8–Sc(s)": [2.25]}, "own_bonds_Å": {"Sc1–C2": 2.29, "C2–H3": 1.11, "C2–H4": 1.1, "C2–H5": 1.1, "Sc1–Cl6": 2.5, "Sc1–Cl7": 2.49, "Sc1–H8": 1.97}, "bader_charge_e": -0.78, "bader_charges_e": {"Sc1": 1.53, "C2": -0.37, "H3": 0.01, "H4": 0.03, "H5": 0.0, "Cl6": -0.74, "Cl7": -0.73, "H8": -0.5}, "work_function_eV": {"clean": 4.43, "with_it": 4.37}, "d_band_centre_of_the_bonded_atoms_when_clean_eV": 1.95, "largest_move_of_a_slab_atom_Å": 0.32, "wavenumbers_cm-1": "933i 58 63 77 92 106 153 157 158 188 206 270 286 359 445 664 754 1126 1313 1383 1406 2860 2960 2986", "structure_Å": "Sc1 0.00 0.00 1.94; C2 -1.70 -1.21 2.89; H3 -2.00 -0.27 3.40; H4 -1.05 -1.82 3.55; H5 -2.62 -1.79 2.72; Cl6 -0.03 2.42 2.58; Cl7 2.08 -1.21 2.58; H8 -1.18 -1.46 1.35; Sc(s) 2.75 -1.65 0.10; Al(s) -0.08 -1.87 -0.22; Al(s) -1.70 0.91 -0.23; Al(s) 1.52 0.88 -0.30; Sc(s) -0.08 3.24 0.10; Sc(s) -2.91 -1.67 -0.08"}}, "run_times": ["a search for a fragment's poses with the learned potential PET-MAD (71 atoms): 495 s on 16 vCPUs (AMD EPYC).", "a search for a step's saddles with the learned potential PET-MAD (72 atoms): 1,989 s on 16 vCPUs (AMD EPYC).", "rev-vdW-DF2 search for a saddle and its ends in our DFT code, with the learned potential PET-MAD choosing the steps, 2 runs (72 atoms): 461 to 508 s each on 16 vCPUs (AMD EPYC).", "rev-vdW-DF2 relaxation of a slab in our DFT code (64 atoms): 17 s on 16 vCPUs (AMD EPYC).", "rev-vdW-DF2 single point on a slab in our DFT code, with a search for lower electronic states, 3 runs (64 to 72 atoms): 14 to 243 s each on 16 vCPUs (AMD EPYC).", "r²SCAN+rVV10 single point on a slab in our DFT code, with a search for lower electronic states, 2 runs (64 to 72 atoms): 59 to 101 s each on 16 vCPUs (AMD EPYC).", "optB88-vdW single point on a slab in our DFT code, with a search for lower electronic states, 2 runs (64 to 72 atoms): 23 to 48 s each on 16 vCPUs (AMD EPYC).", "RPBE single point on a slab in our DFT code, with a search for lower electronic states, 2 runs (64 to 72 atoms): 12 to 27 s each on 16 vCPUs (AMD EPYC).", "searches for saddles and their ends with a learned potential, and not DFT (72 atoms): 23 s on one shared H100.", "rev-vdW-DF2 force constants of an adsorbate by finite differences in our DFT code, 2 runs (72 atoms): 327 to 403 s each on 16 vCPUs (AMD EPYC)."]}